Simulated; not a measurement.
{"material": "amorphous SiO₂/largely crystalline HfO₂ with an oxide layer of 50% Ac and 50% Tl, at 3.6×10¹⁴ cations/cm²", "family": "thinner and thicker dipole layers between amorphous silica and largely crystalline hafnia", "design": {"dopant": "Ac", "codopant": "Tl", "share": 50, "cations": 4}, "added_cations_1e14_per_cm2": {"Ac": 1.81, "Tl": 1.81}, "method": "Learned potentials made this structure. NEP89 quenched the two films, and PET-MAD relaxed them, and then, with every mass set to 25 u, melted the middle of the stack at 5000 K, held it at 3200 K for 4.5 ps, cooled it to 1400 K in 9 ps and then to 100 K, and relaxed it. r²SCAN at 500 eV (PAW, Γ point, dipole correction) then relaxed it for up to 12 steps, towards 0.12 eV/Å. Atoms tagged 0 stayed where the potentials put them, and those tagged 2 moved as one body. The undoped stacks' and crystalline oxides' values were calculated beforehand in the DFT code, with the same PAW files. A threshold shift is the vacuum step of a blank, which is the same stack with a layer of HfO₂, less this stack's. The blank's layer has as many cations as this one. What HSE06 adds to the blank is taken from a blank with eight. No cell was tested for whether bonds still join the silica to the hafnia.", "check_against_measurements": "At this dose the method failed its check. With La, Al and Y, mean shifts from the blank were 0.165 V off, where predicting no shift gives 0.166, though the three came out in the measured order. From the stack with no layer, which wasn't the check's zero, they were 0.05 V off. The measured values were interpolated or scaled from other doses, and the other elements and quantities are unchecked at this one. No measured shift was compared for Ac. No measured shift was compared for Tl.", "limits": "There is no silicon channel, gate metal or fixed charge, and the layer was put at the interface by hand. The potentials have no explicit long-range electrostatics. PET-MAD's energies favour large dipoles more than r²SCAN's do, so it probably exaggerates differences between layers. The slab's free faces can set its gap. The melt's height is fixed by an assumed volume for each oxide, which the added thickness mostly repeats.", "note": "This is one small glass. Its step scatters from glass to glass by 0.6 to 1.2 V, depending on the layer, so only the mean of many is a prediction. A state's shares are as the DFT code divides it among the atoms, and another division would give other shares.", "zero_of_the_shifts": "The blank only adds HfO₂ to HfO₂, which should shift nothing, yet its vacuum step lies 0.21 ± 0.05 V from that of the stack with no layer, for an unknown cause. So the zero of these shifts is unsure by about that much, and those from the blank were mostly more negative than the measured ones.", "threshold_shift_of_all_cells_V": {"mean": -0.551, "standard_error": 0.073, "cells": 127, "mean_from_the_stack_with_no_layer": -0.332}, "r2SCAN": {"vacuum_step_hafnia_less_silica_eV": -1.704, "slab_gap_eV": 3.936, "highest_filled_state_shares": {"Si": 0.02, "O": 0.75, "Hf": 0.03, "Ac": 0.01, "Tl": 0.2}, "lowest_empty_state_shares": {"Si": 0.0, "O": 0.4, "Hf": 0.34, "Ac": 0.01, "Tl": 0.24}, "threshold_shift_V": 0.126, "largest_force_left_eV_per_angstrom": 0.104, "dopants": {"Ac": {"effective_coordination_number": 5.7, "oxygen_bond_angstrom": 2.567, "share_of_its_oxygens_on_Si": 0.42, "share_of_its_oxygens_on_Hf": 0.75}, "Tl": {"effective_coordination_number": 6.41, "oxygen_bond_angstrom": 2.981, "share_of_its_oxygens_on_Si": 0.38, "share_of_its_oxygens_on_Hf": 0.85}}, "Si_O_Si_bridges": 42, "oxygens_on_one_Si": 12, "O_O_bonds": 0}, "structure_from_the_learned_potentials": {"cell_angstrom": [10.5, 10.5, 28.0], "elements": "Si O O O O Si O Si O O O O O O O O Si O O O O Si Si O Si Si Si Si O O O O O O O O O Si O O O Si Si O O O Si O Si Si Si Si O O Si O O O O O O O Si Si O O Si Si O Si O O O O O O O Hf O O O O O O Hf Hf Hf Hf Hf Hf Hf O O Hf Hf Hf Hf Hf Hf Hf Hf Hf Hf O O O O O Hf O O O Hf O O Hf O O O O O O O O O O O O O Hf O O Hf O O O O O Hf O O O O O Ac O O Ac Tl Tl O O", "tags": "00000110011001011111111110001000100000011011111001110100100101001111111022111212111212111222212111111221221221112122111222122212221122221112211211111111", "positions_angstrom": [[9.438, 1.567, 7.445], [3.667, 6.087, 7.604], [10.252, 8.343, 5.825], [7.912, 2.169, 7.598], [0.241, 3.894, 8.726], [0.437, 8.874, 11.639], [8.278, 8.98, 15.143], [0.986, 3.529, 7.353], [6.335, 0.138, 7.359], [6.015, 5.747, 12.091], [6.476, 0.581, 11.822], [3.45, 8.221, 9.128], [4.907, 9.695, 5.468], [3.902, 4.476, 10.9], [9.073, 8.654, 8.324], [8.14, 0.139, 17.345], [1.796, 2.486, 13.51], [8.166, 0.708, 10.041], [1.902, 3.845, 12.62], [2.041, 8.93, 11.95], [5.675, 9.536, 16.562], [4.763, 5.854, 11.123], [5.176, 1.718, 17.962], [1.332, 5.204, 10.471], [10.343, 5.069, 9.766], [6.342, 1.71, 7.715], [2.511, 9.424, 8.538], [1.383, 8.343, 6.028], [0.661, 0.832, 17.425], [2.467, 2.821, 7.475], [5.47, 8.047, 7.408], [5.261, 2.635, 6.899], [7.317, 2.962, 11.248], [9.355, 0.16, 6.664], [1.267, 4.969, 6.679], [10.402, 2.577, 6.589], [9.43, 6.233, 9.065], [3.481, 10.419, 5.879], [10.253, 1.352, 8.839], [2.233, 10.484, 9.8], [5.218, 6.459, 9.665], [2.72, 5.62, 6.358], [2.523, 1.087, 10.995], [9.798, 2.242, 11.43], [5.931, 1.804, 9.314], [3.573, 6.749, 11.84], [2.346, 4.066, 11.052], [7.583, 8.795, 6.079], [6.082, 9.27, 6.544], [6.897, 1.543, 10.583], [5.088, 0.083, 12.419], [9.222, 7.729, 9.656], [2.229, 6.995, 5.594], [10.184, 8.535, 13.017], [9.071, 9.065, 6.735], [2.196, 9.582, 5.309], [10.424, 10.338, 11.131], [1.453, 8.596, 7.634], [3.56, 4.339, 5.691], [0.212, 7.938, 10.354], [3.37, 10.364, 7.52], [8.148, 7.822, 10.827], [4.518, 7.212, 8.417], [3.714, 2.834, 6.378], [9.027, 3.465, 19.052], [9.314, 4.725, 10.997], [3.389, 8.2, 12.452], [8.763, 3.444, 11.809], [2.247, 2.567, 10.383], [9.709, 1.025, 10.339], [4.03, 0.98, 11.589], [3.457, 1.497, 5.448], [0.266, 9.749, 20.664], [3.77, 1.975, 20.872], [5.333, 3.064, 18.892], [4.748, 9.033, 12.082], [0.407, 3.642, 16.678], [7.269, 0.503, 22.253], [5.396, 8.375, 19.026], [7.265, 9.749, 20.666], [2.939, 2.536, 14.638], [3.451, 3.614, 16.858], [2.038, 8.952, 18.997], [5.517, 6.91, 22.684], [7.63, 4.691, 18.352], [3.768, 0.501, 22.252], [9.267, 3.556, 15.26], [7.19, 9.469, 18.584], [3.894, 9.635, 18.544], [2.017, 8.34, 21.149], [9.018, 3.093, 21.168], [9.016, 4.467, 22.638], [2.018, 1.653, 22.688], [7.133, 0.334, 15.674], [5.518, 8.34, 21.148], [9.0, 7.384, 16.408], [2.055, 2.151, 16.515], [3.89, 9.635, 15.325], [5.509, 7.29, 16.855], [3.628, 4.602, 18.519], [0.283, 9.699, 18.416], [7.266, 5.759, 22.263], [3.767, 5.76, 22.262], [7.35, 7.642, 17.546], [9.016, 6.909, 22.684], [5.516, 9.714, 22.616], [9.062, 8.79, 19.074], [2.015, 4.467, 22.637], [5.518, 3.092, 21.169], [3.288, 8.242, 14.081], [5.231, 0.161, 14.063], [2.292, 0.192, 15.501], [0.267, 5.759, 22.262], [5.435, 5.576, 17.974], [3.765, 4.5, 20.683], [0.268, 0.503, 22.252], [1.979, 3.255, 19.031], [6.097, 6.818, 15.117], [0.096, 8.551, 16.713], [0.266, 4.501, 20.682], [5.517, 4.468, 22.637], [7.268, 4.502, 20.682], [7.803, 3.955, 16.563], [0.268, 1.978, 20.873], [9.02, 9.712, 22.617], [2.016, 6.909, 22.682], [3.618, 8.301, 16.893], [3.767, 7.223, 20.867], [0.266, 7.223, 20.865], [9.018, 8.338, 21.149], [0.47, 2.352, 14.468], [9.254, 5.862, 18.012], [2.019, 3.092, 21.169], [9.018, 1.652, 22.69], [7.267, 7.222, 20.866], [7.269, 1.977, 20.874], [5.919, 1.766, 16.533], [3.625, 1.064, 17.683], [0.381, 4.527, 18.528], [5.52, 1.652, 22.691], [2.018, 9.714, 22.617], [1.994, 5.74, 18.225], [9.309, 5.923, 15.133], [3.762, 9.748, 20.664], [7.821, 6.902, 13.004], [8.68, 3.938, 13.343], [8.523, 1.608, 15.008], [10.432, 10.292, 14.724], [5.275, 3.892, 14.765], [1.951, 6.118, 15.523], [1.747, 1.174, 12.497], [5.66, 0.446, 18.878]]}, "structure_after_r2SCAN": {"cell_angstrom": [10.5, 10.5, 28.0], "elements": "Si O O O O Si O Si O O O O O O O O Si O O O O Si Si O Si Si Si Si O O O O O O O O O Si O O O Si Si O O O Si O Si Si Si Si O O Si O O O O O O O Si Si O O Si Si O Si O O O O O O O Hf O O O O O O Hf Hf Hf Hf Hf Hf Hf O O Hf Hf Hf Hf Hf Hf Hf Hf Hf Hf O O O O O Hf O O O Hf O O Hf O O O O O O O O O O O O O Hf O O Hf O O O O O Hf O O O O O Ac O O Ac Tl Tl O O", "tags": "00000110011001011111111110001000100000011011111001110100100101001111111022111212111212111222212111111221221221112122111222122212221122221112211211111111", "positions_angstrom": [[9.438, 1.567, 7.445], [3.667, 6.087, 7.604], [10.252, 8.343, 5.825], [7.912, 2.169, 7.598], [0.241, 3.894, 8.726], [0.498, 8.809, 11.558], [8.098, 8.954, 14.932], [0.986, 3.529, 7.353], [6.335, 0.138, 7.359], [6.075, 5.604, 12.002], [6.474, 0.752, 11.827], [3.45, 8.221, 9.128], [4.907, 9.695, 5.468], [3.937, 4.455, 10.824], [9.073, 8.654, 8.324], [7.972, 0.091, 17.157], [1.721, 2.49, 13.329], [8.144, 0.677, 10.01], [1.828, 3.867, 12.465], [2.107, 8.909, 11.8], [5.583, 9.456, 16.348], [4.827, 5.806, 11.059], [4.96, 1.66, 17.712], [1.434, 5.294, 10.326], [10.409, 5.114, 9.726], [6.342, 1.71, 7.715], [2.511, 9.424, 8.538], [1.383, 8.343, 6.028], [0.48, 0.796, 17.201], [2.467, 2.821, 7.475], [5.47, 8.047, 7.408], [5.261, 2.635, 6.899], [7.379, 3.059, 11.017], [9.355, 0.16, 6.664], [1.267, 4.969, 6.679], [10.402, 2.577, 6.589], [9.43, 6.233, 9.065], [3.481, 10.419, 5.879], [10.253, 1.352, 8.839], [2.162, 10.502, 9.74], [5.268, 6.451, 9.62], [2.72, 5.62, 6.358], [2.515, 1.144, 10.862], [9.77, 2.207, 11.407], [5.895, 1.794, 9.29], [3.682, 6.741, 11.79], [2.37, 4.098, 10.929], [7.583, 8.795, 6.079], [6.082, 9.27, 6.544], [6.916, 1.595, 10.514], [5.076, 0.14, 12.285], [9.243, 7.734, 9.633], [2.229, 6.995, 5.594], [10.311, 8.36, 12.936], [9.071, 9.065, 6.735], [2.196, 9.582, 5.309], [10.35, 10.273, 11.165], [1.453, 8.596, 7.634], [3.56, 4.339, 5.691], [0.273, 7.944, 10.234], [3.37, 10.364, 7.52], [8.193, 7.88, 10.803], [4.518, 7.212, 8.417], [3.714, 2.834, 6.378], [8.758, 3.434, 18.81], [9.476, 4.751, 11.018], [3.479, 8.226, 12.3], [8.785, 3.473, 11.702], [2.264, 2.615, 10.235], [9.69, 0.975, 10.328], [4.014, 1.022, 11.458], [3.457, 1.497, 5.448], [-0.002, 9.695, 20.411], [3.503, 1.921, 20.619], [5.055, 2.997, 18.656], [4.8, 9.096, 11.875], [0.192, 3.589, 16.488], [7.002, 0.449, 22.0], [5.12, 8.334, 18.79], [6.997, 9.695, 20.413], [2.881, 2.473, 14.429], [3.21, 3.574, 16.638], [1.764, 8.899, 18.761], [5.249, 6.856, 22.431], [7.396, 4.71, 18.119], [3.501, 0.447, 21.998], [9.094, 3.488, 15.12], [6.933, 9.414, 18.322], [3.619, 9.591, 18.327], [1.75, 8.286, 20.896], [8.75, 3.039, 20.915], [8.748, 4.413, 22.385], [1.751, 1.599, 22.435], [6.983, 0.29, 15.459], [5.25, 8.286, 20.895], [8.788, 7.382, 16.276], [1.841, 2.133, 16.249], [3.749, 9.75, 15.173], [5.284, 7.234, 16.603], [3.382, 4.571, 18.269], [0.022, 9.68, 18.175], [6.999, 5.706, 22.01], [3.499, 5.706, 22.009], [7.094, 7.526, 17.384], [8.749, 6.855, 22.431], [5.248, 9.66, 22.362], [8.811, 8.706, 18.814], [1.748, 4.413, 22.384], [5.251, 3.038, 20.916], [3.392, 8.311, 13.923], [5.158, 0.182, 13.926], [2.064, 0.179, 15.214], [-0.001, 5.705, 22.008], [5.181, 5.536, 17.743], [3.498, 4.446, 20.43], [0.001, 0.449, 21.999], [1.734, 3.212, 18.809], [6.034, 6.692, 14.963], [-0.093, 8.52, 16.502], [-0.001, 4.447, 20.429], [5.249, 4.414, 22.384], [7.0, 4.448, 20.429], [7.586, 3.984, 16.336], [0.0, 1.924, 20.62], [8.753, 9.658, 22.364], [1.748, 6.855, 22.429], [3.418, 8.35, 16.657], [3.5, 7.169, 20.614], [-0.001, 7.169, 20.612], [8.75, 8.285, 20.896], [0.398, 2.364, 14.298], [9.053, 5.847, 17.844], [1.752, 3.038, 20.915], [8.751, 1.598, 22.437], [6.999, 7.169, 20.613], [7.002, 1.924, 20.621], [5.76, 1.707, 16.321], [3.435, 0.977, 17.349], [0.147, 4.497, 18.304], [5.253, 1.598, 22.438], [1.751, 9.66, 22.364], [1.746, 5.704, 18.002], [9.257, 5.948, 15.036], [3.495, 9.694, 20.411], [7.843, 6.838, 12.925], [8.579, 3.943, 13.226], [8.387, 1.578, 14.826], [10.274, 10.27, 14.484], [5.172, 3.906, 14.491], [1.565, 6.285, 15.258], [1.69, 1.199, 12.305], [5.407, 0.392, 18.647]]}, "run_times": ["melt and quench of 2 cells with the learned potential PET-MAD, 64 runs (152 atoms): 2,760 to 8,044 s each on 4 vCPUs (AMD EPYC).", "r²SCAN relaxation, 127 runs (152 atoms): 263 to 1,882 s each on 16 vCPUs (AMD EPYC, Intel Xeon).", "HSE06 single point, 4 runs (152 atoms): 665 to 1,235 s each on 16 vCPUs (AMD EPYC, Intel Xeon)."]}